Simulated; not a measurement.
{"formula": "CaCO3", "space_group": "Pnma", "property": "formation and cohesive energy", "units": {"formation energy": "eV per atom", "cohesive energy": "eV per atom"}, "notes": ["The measured volume is a single paper's, mostly at room temperature, and other papers' can differ from it by 1 or 2%.", "These energies are for 0 K, without zero-point motion, and without spin–orbit coupling unless their method names it.", "The starting structure is a measured one from the Crystallography Open Database, with 20 atoms in the primitive cell.", "A method without structure_from relaxed the crystal itself. Its time sums all of its runs on this crystal, with any search of magnetic orders. A method with structure_from starts from that ground state, whose runs its time leaves out, and so does one with relaxed_again_from, which then relaxes the crystal by its own method. Runs on elements and free atoms, which many crystals share, are mostly left out too. Machines differ, so like runs' times can differ severalfold. K-points are counted before symmetry."], "calculated": {"the local density approximation": [{"method": "LDA", "program": "dft", "notes": ["Its PAW files were made for PBE, and in tests two programs' LDA formation energies typically differed by 0.01 eV per atom, and by 0.02 in oxides."], "values": {"formation energy": -2.581}, "vCPU_hours": 0.084, "longest_run": "LDA relaxation (20 atoms, 54 k-points, 6 steps): 34 s on 4 vCPUs (Intel Xeon)"}], "GGAs": [{"method": "BLYP", "program": "dft", "values": {"formation energy": -2.294}, "vCPU_hours": 0.098, "longest_run": "BLYP relaxation (20 atoms, 54 k-points, 16 steps): 50 s on 4 vCPUs (AMD EPYC)"}, {"method": "PBE", "program": "dft", "values": {"formation energy": -2.251}, "vCPU_hours": 0.092, "longest_run": "PBE relaxation (20 atoms, 54 k-points, 10 steps): 30 s on 4 vCPUs (AMD EPYC)"}, {"method": "PBEsol", "program": "dft", "values": {"formation energy": -2.339}, "vCPU_hours": 0.067, "longest_run": "PBEsol single point (20 atoms, 54 k-points, spin-polarised): 20 s on 4 vCPUs (Intel Xeon)"}, {"method": "revPBE", "program": "dft", "values": {"formation energy": -2.118}, "vCPU_hours": 0.096, "longest_run": "revPBE relaxation (20 atoms, 54 k-points, 11 steps): 37 s on 4 vCPUs (AMD EPYC)"}, {"method": "RPBE", "program": "dft", "values": {"formation energy": -2.112}, "vCPU_hours": 0.096, "longest_run": "RPBE relaxation (20 atoms, 54 k-points, 11 steps): 38 s on 4 vCPUs (AMD EPYC)"}], "GGAs with dispersion forces": [{"method": "PBE+D3", "program": "dft", "values": {"formation energy": -2.323}, "vCPU_hours": 0.061, "longest_run": "PBE+D3 relaxation (20 atoms, 54 k-points, 7 steps): 22 s on 4 vCPUs (AMD EPYC)"}, {"method": "revPBE+D3", "program": "dft", "values": {"formation energy": -2.258}, "vCPU_hours": 0.088, "longest_run": "revPBE+D3 relaxation (20 atoms, 54 k-points, 7 steps): 43 s on 4 vCPUs (Intel Xeon)"}], "meta-GGAs": [{"method": "r²SCAN", "program": "dft", "values": {"formation energy": -2.433, "cohesive energy": 6.08}, "vCPU_hours": 0.15, "longest_run": "r²SCAN single point (20 atoms, 54 k-points, spin-polarised): 21 s on 4 vCPUs (AMD EPYC)"}, {"method": "r²SCAN+D3", "program": "dft", "values": {"formation energy": -2.469}, "vCPU_hours": 0.19, "longest_run": "r²SCAN+D3 relaxation (20 atoms, 54 k-points, 9 steps): 25 s on 16 vCPUs (AMD EPYC)"}, {"method": "r²SCAN+D4", "program": "dft", "values": {"formation energy": -2.462}, "vCPU_hours": 0.25, "longest_run": "r²SCAN+D4 relaxation (20 atoms, 54 k-points, 8 steps): 36 s on 16 vCPUs (AMD EPYC)"}, {"method": "r²SCAN+rVV10", "program": "dft", "values": {"formation energy": -2.484, "cohesive energy": 6.18}, "vCPU_hours": 0.27, "longest_run": "r²SCAN+rVV10 single point (20 atoms, 54 k-points, spin-polarised): 30 s on 4 vCPUs (AMD EPYC)"}], "hybrid functionals": [{"method": "B3LYP", "program": "dft", "values": {"formation energy": -2.409}, "vCPU_hours": 0.8, "longest_run": "B3LYP relaxation (20 atoms, 18 k-points, 7 steps): 88 s on 16 vCPUs (AMD EPYC)"}, {"method": "HSE06", "program": "dft", "values": {"formation energy": -2.33}, "vCPU_hours": 0.98, "longest_run": "HSE06 relaxation (20 atoms, 18 k-points, 8 steps): 2.5 min on 16 vCPUs (AMD EPYC)"}, {"method": "HSE06+D3", "program": "dft", "values": {"formation energy": -2.406}, "vCPU_hours": 1.2, "longest_run": "HSE06+D3 relaxation (20 atoms, 18 k-points, 6 steps): 2.2 min on 16 vCPUs (AMD EPYC)"}, {"method": "HSEsol", "program": "dft", "values": {"formation energy": -2.409}, "vCPU_hours": 0.62, "longest_run": "HSEsol relaxation (20 atoms, 18 k-points, 5 steps): 87 s on 16 vCPUs (AMD EPYC)"}, {"method": "PBE0", "program": "dft", "values": {"formation energy": -2.341}, "vCPU_hours": 0.7, "longest_run": "PBE0 relaxation (20 atoms, 18 k-points, 8 steps): 99 s on 16 vCPUs (AMD EPYC)"}, {"method": "r²SCAN0", "program": "dft", "values": {"formation energy": -2.464}, "vCPU_hours": 0.75, "longest_run": "r²SCAN0 relaxation (20 atoms, 18 k-points, 6 steps): 1.9 min on 16 vCPUs (Intel Xeon)"}, {"method": "r²SCANh", "program": "dft", "values": {"formation energy": -2.446}, "vCPU_hours": 0.82, "longest_run": "r²SCANh relaxation (20 atoms, 18 k-points, 6 steps): 2.0 min on 16 vCPUs (AMD EPYC)"}]}}